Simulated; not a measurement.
{"series": "Guests put into the same voids of amorphous WSi₂, in which only the guest changes", "guest": "K", "host": "amorphous WSi₂", "what": "One extra K atom, put in turn into each cell's roomiest void and the roomiest that lies 4.5 Å or more from that, and the lowest way that was found out of the place in which it comes to rest. That can be the site of a host atom, which it has pushed away. These are single hops, often uphill or with neighbours moving too, and not a path across the film.", "method": "Plane-wave PAW DFT in our DFT code, in neutral cells at the host's own lattice, with a Gaussian smearing of 0.1 eV and no vibrational terms. r²SCAN relaxed the atoms to about 0.025 eV/Å, and ran climbing-image elastic bands to 0.06, at the one k-point (¼, ¼, ¼) and without the program's default test that a top has only one unstable direction. Its energies are single points with a search for lower electronic states, on a shifted 2×2×2 mesh, with a smooth cutoff centred on 510 eV, and are extrapolated to no smearing. PBEsol and RPBE have the same structures, scaled to the host's volume in that functional, with no relaxation or search of their own, so a very low barrier can come out negative. They start from r²SCAN's state, or for a foreign guest from V to Ni afresh, with a moment on it.", "search": "The learned potential PET-MAD-S 1.6 let the guest fall, up to six times, to any lower state that it found within 2 Å or behind a barrier under 0.3 eV. It then pulled it in up to 16 directions until it rested in a well 2 Å or more away, and relaxed up to six of those paths. r²SCAN ran up to four of the lowest. From r²SCAN's start, another learned potential then made bands to up to 32 points around the guest, and r²SCAN ran up to three of the lowest. Where r²SCAN met a lower start, both searches proposed again from there, for up to six rounds in all. r²SCAN's lowest band from the last start that moves the guest 1.8 Å or more is given, with any that ends in a well preferred.", "definitions": "The solution energy is the cell's with the guest, less the host's and that of an atom of the guest's element. Where the host relaxed to a lower state once the guest was taken out, that state is the reference (host_settled_by_eV). The barrier is the path's top over its start, and the top over the element is the sum of those two. Any settling of the glass along the path counts in its top and end. Where the guest's resting place includes the chief moves of a still lower state, which the same cell reached once a guest was taken out in another run, that one is the reference (host_settled_in_another_run_by_eV). An element's reference is its crystal, relaxed in each functional: body-centred cubic K. A rate is (kT/h) exp(−barrier/kT), with that prefactor assumed, for a guest that is already at the start. It ignores the hop back, and so is no rate of diffusion. Neighbours lie within 0.45 Å of the sum of the two covalent radii. Charges and volumes are Bader's, and are null where the program warned of unstable basins at or beside the guest, and for Be, whose charges proved erratic. Moments are Hirshfeld's, and in a host that is otherwise no magnet a small one on the cell alone may be an artefact. atoms_near lists those within 3.6 Å of the guest, by their x, y and z from it in Å. band is at the one k-point, and gives each image's distance of the guest from its start in Å, and its energy in eV. Of the other bands, an unfinished one was usually stopped as too high, so its top is no saddle, and one to no well ends under 0.05 eV below its top. band's_warnings are the program's own codes. estimated_change_at_a_relaxed_volume_eV comes from the pressures and the bulk modulus, and isn't included in any value.", "lab_check": "This missed its check. It rests on three loose measurements of Cu's activation energy, with a mark of 25% on average. The last probably includes the energy of solution, and our mean top over the element is 58% under it. We found no value that we could use for amorphous Ta–N, Ta–Si–N, Ti–Si–N, W–N or a carbide. In 32 scored cases in metallic glasses the same barrier was on average 53% off, and too low in all. So these single hops' barriers and rates shouldn't be taken for those of long-range diffusion. No solution energy was checked.", "known_errors": "Sites differ, so in nitrides and carbides a case's mean solution energy has a standard error of about 0.24 eV (34% of its typical size), and its mean barrier one of 0.23 eV (18%). In other hosts those are 0.16 eV (26%) and 0.18 eV (16%). A missed path leaves a barrier too high, and a missed site leaves a solution energy too high and usually its barrier too low. A settling of the glass that no run exposed counts as binding, and leaves a solution energy too low. The later rounds of the search lowered the first round's top by over 0.1 eV in 161 of 791 voids. In 5% of hops the motion across the top is chiefly the host's, so the barrier of the guest's own step may differ. In 15 cases, a search twice as hard from another seed moved 90 solution energies by a mean of 0.24 eV (31% of their mean size): 22 down and 14 up by over 0.1 eV, and at worst by 2.0. It moved 88 barriers by a mean of 0.29 eV (22% of their mean size): 22 down and 24 up by over 0.1 eV, and at worst by 2.5. It moved those 15 cases' mean barriers by a mean of 0.16 eV (12% of their mean size). Going from the one k-point to the mesh moved 1309 barriers of voids and vacancies by a mean of 0.05 eV (5% of their mean size), and a 3×3×3 mesh then moved 16 voids' barriers by a mean of 0.02 eV (1% of their mean size). VASP's r²SCAN, on the same structures, differed from 23 barriers by a mean of 0.005 eV (0.5% of their mean size). The test of a top's order left 13 voids' barriers unchanged, 12 of them in metallic glasses. Three more, in trial cells of nitrides, gave no comparison, as the repeat found a lower start. No larger cell was tried.", "the_host": {"cells": "3 periodic cells with no surface, chosen from four or five for a low energy and no strong Bragg peak, though so small a cell can be partly ordered or demixed. Learned potentials quenched them from the melt (NEP89, under 1 GPa, at about 2 and 10 K/ps). The learned PET-MAD-S 1.6 annealed each briefly and kept whichever of 580 or more local disturbances, swaps of unlike atoms among them, lowered it, and r²SCAN relaxed it to about zero stress. Such a glass can still settle further, and a deposited film can be more porous, less pure or crystalline.", "atoms_in_a_cell": {"Si": 72, "W": 36}, "in_r²SCAN_without_spin": {"density_g_cm3": 9.02, "one_cell's_rough_bulk_modulus_GPa": 180, "states_at_the_Fermi_level_per_eV_and_atom": 0.32, "mean_Bader_charges_e": {"Si": -0.1, "W": 0.2}}}, "over_the_voids": {"top_over_the_element_eV": {"count": 6, "mean": {"r²SCAN": 3.92, "PBEsol": 3.76, "RPBE": 3.99}, "r²SCAN's_range": [2.82, 4.58], "r²SCAN's_standard_error": 0.27, "methods'_agreement_beyond_0.05_eV": {"on_each_member's_sign": {"agree": 6, "disagree": 0}, "on_each_pair's_order": {"agree": 13, "disagree": 0, "too_close_to_tell": 2}}}}, "voids": [{"cell": 1, "top_over_the_element_eV": {"r²SCAN": 4.58, "PBEsol": 4.31, "RPBE": 4.6}, "in_r²SCAN": {"start's_distance_from_the_void_Å": 0.7, "at_the_start": {"neighbours": {"Si": {"count": 9, "shortest_Å": 2.61, "mean_Å": 2.87}, "W": {"count": 6, "shortest_Å": 3.12, "mean_Å": 3.35}}, "charge_e": 0.55, "volume_Å³": 13.2, "moment_μB": 0.0, "atoms_near": "Si -0.27 -0.43 -2.56; Si 2.04 -1.02 1.52; Si -0.66 -0.45 2.73; Si 1.24 -2.55 -0.31; Si -2.72 -0.84 0.03; Si 1.40 2.50 -0.36; Si 0.20 1.92 2.24; Si -0.97 2.82 0.08; Si 1.95 0.50 -2.33; W -2.29 1.27 1.70; W -1.28 -2.60 -1.53; W 2.63 1.35 1.43; W -0.02 2.22 -2.44; W 3.34 -0.92 -0.71; W 0.29 -2.71 2.32"}, "host_atoms_displaced_over_1_Å_at_the_start": {"Si": 4}, "rise_in_the_cell's_pressure_on_insertion_GPa": 3.67, "estimated_change_at_a_relaxed_volume_eV": {"solution_energy": -0.37, "barrier": 0.1}, "at_the_top": {"neighbours": {"Si": {"count": 8, "shortest_Å": 2.7, "mean_Å": 2.89}, "W": {"count": 6, "shortest_Å": 2.86, "mean_Å": 3.4}}, "charge_e": 0.56, "volume_Å³": 13.6, "moment_μB": 0.0, "atoms_near": "Si 2.02 -1.79 -0.14; Si -1.70 -2.06 -0.59; Si 1.33 1.90 -1.48; W -2.72 0.80 0.37; Si -1.16 2.32 -1.22; Si -1.19 2.32 1.28; W 2.94 0.51 0.15; Si -0.20 -1.37 2.69; Si 1.57 0.46 2.56; Si -1.47 -0.36 -2.65; W 0.24 -3.16 1.07"}, "moving_most_across_the_top": "the guest", "at_the_end": {"neighbours": {"Si": {"count": 11, "shortest_Å": 2.76, "mean_Å": 3.09}, "W": {"count": 5, "shortest_Å": 2.85, "mean_Å": 3.22}}, "charge_e": null, "moment_μB": 0.0}, "jump_Å": 1.94, "neighbours_left_behind": 5, "other_atoms_that_moved_over_1_Å": ["Si 1.9", "Si 1.8", "Si 1.6", "Si 1.6", "Si 1.4", "Si 1.3"], "band": [[0.0, 0.0], [0.2, 0.22], [0.3, 0.4], [0.4, 0.62], [0.4, 0.76], [0.4, 0.83], [0.5, 1.11], [1.0, 1.4], [1.5, 1.41], [1.7, 1.38], [1.9, 1.33]], "other_bands'_tops_eV": ["1.68", "1.71", "1.55 (unfinished)", "1.61 (unfinished)", "2.00 (unfinished)"], "moved_with_spin": false, "rise_in_the_cell's_pressure_from_start_to_top_GPa": -0.52}}, {"cell": 1, "took_the_site_of_a_host_atom": "Si", "top_over_the_element_eV": {"r²SCAN": 4.58, "PBEsol": 4.06, "RPBE": 4.42}, "host_settled_in_another_run_by_eV": {"r²SCAN": 0.3}, "in_r²SCAN": {"start's_distance_from_the_void_Å": 2.9, "at_the_start": {"neighbours": {"Si": {"count": 8, "shortest_Å": 2.57, "mean_Å": 2.97}, "W": {"count": 6, "shortest_Å": 3.16, "mean_Å": 3.42}}, "charge_e": null, "moment_μB": 0.0, "atoms_near": "Si 0.67 2.45 0.40; Si -0.60 -1.49 -2.27; Si -0.36 -2.01 1.90; Si -2.44 -1.55 -0.60; Si 2.89 0.14 0.74; Si -1.15 1.63 2.38; W 0.23 0.78 -3.05; Si -1.85 2.15 -1.41; W -2.64 -0.38 1.80; W 2.06 -2.24 1.17; W -0.48 -3.30 -0.41; Si 2.53 -0.11 -2.27; W 2.74 1.95 -0.94"}, "host_atoms_displaced_over_1_Å_at_the_start": {"Si": 3}, "rise_in_the_cell's_pressure_on_insertion_GPa": 3.11, "estimated_change_at_a_relaxed_volume_eV": {"solution_energy": -0.36, "barrier": -0.04}, "at_the_top": {"neighbours": {"Si": {"count": 8, "shortest_Å": 2.59, "mean_Å": 2.95}, "W": {"count": 5, "shortest_Å": 3.17, "mean_Å": 3.34}}, "charge_e": 0.59, "volume_Å³": 14.3, "moment_μB": 0.0, "atoms_near": "Si 0.53 2.49 0.49; Si -0.98 -1.89 1.62; Si -0.86 -1.41 -2.21; Si 2.79 0.05 0.83; Si -2.54 -1.55 -0.41; W 0.01 0.88 -3.05; Si -1.28 1.73 2.36; Si 2.32 0.06 -2.24; Si -1.94 2.22 -1.41; W -0.57 -3.27 -0.41; W 1.36 -2.35 2.02; W -2.83 -0.28 1.86; W 2.63 2.01 -0.78; Si 1.89 -0.09 3.06"}, "moving_most_across_the_top": "W, 3.4 Å from the guest", "at_the_end": {"neighbours": {"Si": {"count": 9, "shortest_Å": 2.81, "mean_Å": 3.05}, "W": {"count": 6, "shortest_Å": 3.25, "mean_Å": 3.55}}, "charge_e": 0.63, "volume_Å³": 15.0, "moment_μB": 0.0}, "jump_Å": 1.91, "neighbours_left_behind": 5, "other_atoms_that_moved_over_1_Å": ["W 1.7", "Si 1.6", "Si 1.3"], "band": [[0.0, 0.0], [0.1, 0.14], [0.1, 0.57], [0.1, 0.66], [0.2, 1.28], [0.5, 0.95], [0.7, 0.55], [1.4, 0.42], [1.8, 0.11], [1.9, 0.09], [1.9, 0.16]], "band's_warnings": ["neb_end_point"], "other_bands'_tops_eV": ["1.82 (unfinished)"], "moved_with_spin": false, "rise_in_the_cell's_pressure_from_start_to_top_GPa": 0.2}}, {"cell": 2, "doubts": ["Some of these results are doubtful; see the notes after them."], "top_over_the_element_eV": {"r²SCAN": 3.66, "PBEsol": 3.57, "RPBE": 3.81}, "in_r²SCAN": {"start's_distance_from_the_void_Å": 0.8, "at_the_start": {"neighbours": {"Si": {"count": 11, "shortest_Å": 2.77, "mean_Å": 3.06}, "W": {"count": 8, "shortest_Å": 3.09, "mean_Å": 3.6}}, "charge_e": 0.61, "volume_Å³": 14.1, "moment_μB": 0.0, "atoms_near": "Si -0.41 -1.66 2.18; Si 1.26 -0.02 -2.60; Si -1.23 2.39 1.15; Si -2.21 -0.74 -1.88; Si 1.42 2.29 -1.41; Si 2.84 -1.06 0.35; Si 1.35 -2.45 -1.24; W -0.98 1.19 -2.69; W -0.61 0.81 2.96; Si 1.33 2.10 1.91; Si -1.02 -2.82 -1.00; Si -2.82 -1.43 0.35; Si -2.54 2.16 -0.87; W 2.14 -0.46 2.68"}, "host_atoms_displaced_over_1_Å_at_the_start": {"Si": 1}, "rise_in_the_cell's_pressure_on_insertion_GPa": 1.48, "estimated_change_at_a_relaxed_volume_eV": {"solution_energy": -0.07, "barrier": -0.16}, "at_the_top": {"neighbours": {"Si": {"count": 10, "shortest_Å": 2.74, "mean_Å": 3.13}, "W": {"count": 7, "shortest_Å": 3.14, "mean_Å": 3.64}}, "charge_e": 0.64, "volume_Å³": 15.1, "moment_μB": 0.0, "atoms_near": "Si 0.36 -2.59 -0.81; Si 0.52 2.67 -0.93; Si 2.43 -0.50 1.56; Si -0.90 -1.31 2.52; Si -2.92 -0.43 -1.01; W -2.02 1.91 -1.46; Si -2.89 -0.33 1.37; W 2.41 1.93 0.99; Si -2.12 2.17 1.24; Si 2.42 -1.73 -1.43; Si -2.03 -2.67 -0.53; Si 0.40 2.23 2.63"}, "moving_most_across_the_top": "Si, 3.8 Å from the guest", "at_the_end": {"neighbours": {"Si": {"count": 11, "shortest_Å": 2.69, "mean_Å": 2.95}, "W": {"count": 5, "shortest_Å": 3.31, "mean_Å": 3.55}}, "charge_e": 0.56, "volume_Å³": 13.6, "moment_μB": 0.0}, "jump_Å": 3.09, "neighbours_left_behind": 11, "other_atoms_that_moved_over_1_Å": ["Si 2.8", "Si 1.6", "Si 1.4", "Si 1.3"], "band": [[0.0, 0.0], [0.2, 0.03], [0.7, 0.22], [0.9, 0.25], [0.9, 0.33], [1.0, 1.11], [1.2, 1.52], [1.1, 0.94], [1.2, 0.88], [2.4, 1.44], [3.1, 1.28]], "band's_warnings": ["neb_end_point"], "moved_with_spin": false, "rise_in_the_cell's_pressure_from_start_to_top_GPa": 1.32}, "notes_on_the_results": {"doubts": ["The motion across the top is chiefly that of other atoms, so the barrier of the hopping atom's own step may differ.", "The end lies under 0.05 eV below the top, on the band or in the single points, so the guest may fall straight back."]}}, {"cell": 2, "doubts": ["Some of these results are doubtful; see the notes after them."], "top_over_the_element_eV": {"r²SCAN": 2.82, "PBEsol": 3.02, "RPBE": 3.21}, "in_r²SCAN": {"start's_distance_from_the_void_Å": 0.8, "at_the_start": {"neighbours": {"Si": {"count": 11, "shortest_Å": 2.74, "mean_Å": 3.06}, "W": {"count": 7, "shortest_Å": 3.28, "mean_Å": 3.68}}, "charge_e": null, "moment_μB": 0.0, "atoms_near": "Si 1.02 2.51 -0.45; Si 2.64 0.76 0.49; Si 1.10 -2.26 1.27; Si -2.19 0.80 -1.63; Si -0.86 -2.48 -1.15; Si -0.47 -1.05 2.79; Si 0.69 0.40 -3.07; Si -2.87 0.46 1.44; W -3.00 -1.23 -0.45; Si -1.58 -2.55 1.34; Si -1.29 2.15 2.16; W 1.11 2.58 2.03; Si 2.90 -1.27 -1.63; W -1.35 -1.01 -3.18"}, "host_atoms_displaced_over_1_Å_at_the_start": {"Si": 1}, "rise_in_the_cell's_pressure_on_insertion_GPa": 2.23, "estimated_change_at_a_relaxed_volume_eV": {"solution_energy": -0.15, "barrier": -0.09}, "at_the_top": {"neighbours": {"Si": {"count": 10, "shortest_Å": 2.76, "mean_Å": 3.01}, "W": {"count": 6, "shortest_Å": 3.25, "mean_Å": 3.61}}, "charge_e": 0.62, "volume_Å³": 14.5, "moment_μB": 0.0, "atoms_near": "Si 1.04 2.52 -0.45; Si 1.39 -2.12 1.18; Si 2.68 0.77 0.47; Si -2.08 0.88 -1.75; Si -0.89 -2.45 -1.21; Si -0.17 -1.41 2.73; Si -1.80 -2.30 1.23; Si 0.72 0.40 -3.11; Si -2.90 0.69 1.24; W -3.00 -1.11 -0.58; Si -1.24 2.25 2.13; W 1.19 2.45 2.00"}, "moving_most_across_the_top": "W, 7.2 Å from the guest", "at_the_end": {"neighbours": {"Si": {"count": 11, "shortest_Å": 2.88, "mean_Å": 3.14}, "W": {"count": 4, "shortest_Å": 3.09, "mean_Å": 3.56}}, "charge_e": 0.65, "volume_Å³": 15.2, "moment_μB": 0.0}, "jump_Å": 1.99, "neighbours_left_behind": 9, "other_atoms_that_moved_over_1_Å": ["Si 1.4", "Si 1.3", "W 1.1", "Si 1.0"], "band": [[0.0, 0.0], [0.0, 0.23], [0.1, 0.23], [0.1, 0.42], [0.1, 0.11], [0.2, -0.12], [0.5, 0.23], [1.0, 0.37], [1.5, 0.35], [1.7, 0.15], [2.0, -0.07]], "band's_warnings": ["neb_end_point"], "moved_with_spin": false, "rise_in_the_cell's_pressure_from_start_to_top_GPa": 0.59}, "notes_on_the_results": {"doubts": ["The motion across the top is chiefly that of other atoms, so the barrier of the hopping atom's own step may differ."]}}, {"cell": 3, "top_over_the_element_eV": {"r²SCAN": 3.96, "PBEsol": 3.87, "RPBE": 3.96}, "in_r²SCAN": {"start's_distance_from_the_void_Å": 1.4, "at_the_start": {"neighbours": {"Si": {"count": 11, "shortest_Å": 2.73, "mean_Å": 3.14}, "W": {"count": 6, "shortest_Å": 3.19, "mean_Å": 3.4}}, "charge_e": 0.61, "volume_Å³": 14.4, "moment_μB": 0.0, "atoms_near": "Si 1.96 -0.01 -1.90; Si -1.43 0.75 2.25; Si 1.57 -1.83 1.62; Si -2.35 -0.04 -1.81; Si -2.81 -0.88 0.82; W 0.58 2.45 1.95; Si 1.36 2.85 -0.53; Si -2.01 2.19 -1.32; W -2.10 -2.37 -1.02; W -0.15 0.07 -3.33; Si 1.04 -2.21 -2.30; Si 0.17 -3.39 -0.16; Si -1.76 2.75 0.96; W 3.24 1.21 0.14; W 2.87 -1.89 -0.58; Si 2.33 0.68 2.58; W 0.30 -0.43 3.56"}, "host_atoms_displaced_over_1_Å_at_the_start": {"Si": 3, "W": 2}, "rise_in_the_cell's_pressure_on_insertion_GPa": 4.26, "estimated_change_at_a_relaxed_volume_eV": {"solution_energy": -0.5, "barrier": 0.0}, "at_the_top": {"neighbours": {"Si": {"count": 10, "shortest_Å": 2.82, "mean_Å": 3.02}, "W": {"count": 7, "shortest_Å": 3.09, "mean_Å": 3.65}}, "charge_e": 0.61, "volume_Å³": 14.5, "moment_μB": 0.0, "atoms_near": "Si 1.93 0.99 1.80; Si 1.83 1.21 -1.83; Si -2.61 0.24 1.17; Si -1.18 1.89 1.93; Si -0.11 -1.45 2.61; Si 1.22 -2.69 -0.52; Si -2.15 1.08 -1.81; Si 1.17 -0.95 -2.63; W -2.76 -1.11 -0.83; W 2.97 -0.73 -0.71; Si -2.05 -2.23 1.37; Si -1.15 -1.07 -2.94; Si 2.55 -2.05 1.48"}, "moving_most_across_the_top": "the guest", "at_the_end": {"neighbours": {"Si": {"count": 11, "shortest_Å": 2.76, "mean_Å": 2.96}, "W": {"count": 7, "shortest_Å": 2.99, "mean_Å": 3.55}}, "charge_e": 0.58, "volume_Å³": 13.4, "moment_μB": 0.0}, "jump_Å": 2.16, "neighbours_left_behind": 6, "other_atoms_that_moved_over_1_Å": ["Si 1.9", "W 1.7", "Si 1.6", "Si 1.5", "Si 1.2", "Si 1.1"], "band": [[0.0, 0.0], [0.4, 0.27], [0.3, 0.23], [1.1, 0.63], [1.5, 0.0], [1.8, -0.71], [2.1, -0.07], [2.2, 0.01], [2.2, -0.29], [2.1, -0.87], [2.2, -0.64]], "band's_warnings": ["neb_end_point"], "other_bands'_tops_eV": ["1.72", "0.79 (unfinished)", "2.02 (unfinished)"], "moved_with_spin": false, "rise_in_the_cell's_pressure_from_start_to_top_GPa": 0.0}}, {"cell": 3, "took_the_site_of_a_host_atom": "Si", "doubts": ["Some of these results are doubtful; see the notes after them."], "top_over_the_element_eV": {"r²SCAN": 3.9, "PBEsol": 3.75, "RPBE": 3.93}, "in_r²SCAN": {"start's_distance_from_the_void_Å": 1.4, "at_the_start": {"neighbours": {"Si": {"count": 10, "shortest_Å": 2.81, "mean_Å": 3.09}, "W": {"count": 7, "shortest_Å": 2.82, "mean_Å": 3.38}}, "charge_e": 0.58, "volume_Å³": 13.8, "moment_μB": 0.0, "atoms_near": "Si -2.51 -0.95 0.84; W -0.63 -2.73 0.35; W 1.24 2.53 -0.46; Si -1.68 2.30 -0.70; Si 2.65 0.47 1.17; Si -1.93 -1.67 -1.52; Si 2.67 0.70 -1.19; Si 1.83 -2.38 -0.75; Si -1.97 0.84 2.39; Si 0.39 0.11 3.23; W -0.70 1.30 -2.92; Si -0.36 2.92 1.44; W 1.80 -1.82 2.12; Si 1.07 -0.48 -3.18; W -1.16 -1.72 2.82"}, "host_atoms_displaced_over_1_Å_at_the_start": {"Si": 2}, "rise_in_the_cell's_pressure_on_insertion_GPa": 2.82, "estimated_change_at_a_relaxed_volume_eV": {"solution_energy": -0.22, "barrier": -0.19}, "at_the_top": {"neighbours": {"Si": {"count": 9, "shortest_Å": 2.75, "mean_Å": 3.04}, "W": {"count": 7, "shortest_Å": 2.83, "mean_Å": 3.51}}, "charge_e": 0.58, "volume_Å³": 14.1, "moment_μB": 0.0, "atoms_near": "Si -2.38 -1.11 0.81; W -0.59 -2.75 -0.26; W 1.25 2.43 -0.84; Si 2.76 0.25 0.85; Si -1.70 2.19 -1.06; Si -1.79 -1.51 -1.95; Si 2.60 0.50 -1.52; Si 0.47 -0.08 3.03; Si -0.34 2.91 1.05; Si -2.23 1.09 2.02; W 1.86 -1.91 1.93; Si 1.87 -2.37 -1.35; W -0.74 1.17 -3.22"}, "moving_most_across_the_top": "Si, 3.1 Å from the guest", "at_the_end": {"neighbours": {"Si": {"count": 9, "shortest_Å": 3.04, "mean_Å": 3.21}, "W": {"count": 8, "shortest_Å": 3.08, "mean_Å": 3.49}}, "charge_e": 0.66, "volume_Å³": 15.5, "moment_μB": 0.0}, "jump_Å": 2.0, "neighbours_left_behind": 6, "other_atoms_that_moved_over_1_Å": ["Si 1.9", "Si 1.8", "Si 1.6", "W 1.6", "Si 1.5"], "band": [[0.0, 0.0], [0.2, 0.16], [0.4, 0.65], [0.4, 0.96], [0.5, 0.63], [0.8, 0.51], [1.1, 0.71], [1.2, 0.52], [1.5, -0.06], [1.8, -0.24], [2.0, -0.31]], "other_bands'_tops_eV": ["1.05"], "moved_with_spin": false, "rise_in_the_cell's_pressure_from_start_to_top_GPa": 1.04}, "notes_on_the_results": {"doubts": ["The motion across the top is chiefly that of other atoms, so the barrier of the hopping atom's own step may differ."]}}], "run_times": ["a search for paths on the learned potential PET-MAD-S 1.6 (109 atoms): 7,132 s on 16 vCPUs (AMD EPYC).", "r²SCAN relaxations and elastic bands in our DFT code, for a guest in a void, 12 runs (109 atoms): 34 to 108 s each on one H100.", "searches for saddles and their ends with a learned potential, and not DFT, 7 runs (109 atoms): 7 to 45 s each on one shared H100.", "a search for paths on the learned potential PET-MAD-S 1.6, 3 runs (109 atoms): 1,288 to 2,436 s each on 4 vCPUs (AMD EPYC).", "searches for lower electronic states, and single points in r²SCAN, PBEsol and RPBE, in our DFT code, 7 runs (108 to 109 atoms): 27 to 71 s each on one H100.", "r²SCAN relaxation of an element's crystal in our DFT code (1 atoms): 8 s on 8 vCPUs (AMD EPYC).", "PBEsol relaxation of an element's crystal in our DFT code (1 atoms): 7 s on 8 vCPUs (AMD EPYC).", "RPBE relaxation of an element's crystal in our DFT code (1 atoms): 8 s on 8 vCPUs (AMD EPYC).", "searches for lower electronic states, and single points in r²SCAN, PBEsol and RPBE, in our DFT code, 2 runs (108 atoms): 21 to 27 s each on one H200."]}